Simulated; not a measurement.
{"formula": "C22H10N8PtS8", "space_group": "P-1", "property": "Bader charges", "method": {"name": "r²SCAN+rVV10, with Bader's analysis of the density", "program": "our DFT code", "known_error": "In our tests on over 100 crystals, our DFT code's and VASP's mean charges of an element differed by 0.01 e in the median, and by about 0.3 e at most, in perchlorates, where our DFT code's match a calculation with all the electrons."}, "notes": ["Sites are numbered by element in the order of the structure's list, and are given only where an element's atoms differ by 0.05 e or more.", "A Bader charge is not an oxidation state: in a salt it's usually smaller, and in an alloy it also counts how the atoms share the space.", "Our own script averages the atoms' charges, and gives any maximum of the density on a bond between two like atoms of a non-metal or metalloid to those atoms.", "The values leave out spin–orbit coupling."], "caution": "The crystal's structure or ground state is in some doubt; see the notes after the results.", "values": {"mean_charges_e": {"Pt": 0.29, "C": 0.25, "N": -1.3, "H": 0.07, "S": 0.49}, "charges_of_unlike_sites_e": {"C1": -0.04, "C2": 0.95, "C3": -0.06, "C4": -0.02, "C5": -0.01, "C6": 0.95, "C7": 1.11, "C8": -0.04, "C9": 0.0, "C10": -0.03, "C11": -0.03, "N1": -1.26, "N2": -1.34, "N3": -1.27, "N4": -1.35, "S1": 0.04, "S2": 0.84, "S3": 0.05, "S4": 1.02}, "mean_basin_volumes_Å3": {"Pt": 20.9, "C": 10.0, "N": 18.6, "H": 7.3, "S": 22.4}}, "structure": {"cell": {"a": 6.576, "b": 9.976, "c": 10.236, "alpha": 87.26, "beta": 78.2, "gamma": 79.47}, "sites": [["Pt", "1a", 0, 0, 0], ["C", "2i", 0.0422, 0.703, 0.1196], ["C", "2i", 0.1079, 0.5848, 0.192], ["C", "2i", 0.147, 0.2789, 0.9236], ["C", "2i", 0.1594, 0.136, 0.5669], ["C", "2i", 0.16, 0.2669, 0.5149], ["C", "2i", 0.2621, 0.3871, 0.9072], ["C", "2i", 0.3234, 0.9367, 0.689], ["C", "2i", 0.3189, 0.3374, 0.5282], ["C", "2i", 0.3209, 0.074, 0.6315], ["C", "2i", 0.4812, 0.1444, 0.6438], ["C", "2i", 0.4791, 0.276, 0.5931], ["N", "2i", 0.1548, 0.4905, 0.2573], ["N", "2i", 0.1812, 0.8618, 0.6748], ["N", "2i", 0.3508, 0.4785, 0.8946], ["N", "2i", 0.4735, 0.8855, 0.7595], ["H", "2i", 0.0342, 0.082, 0.5583], ["H", "2i", 0.0368, 0.3155, 0.4637], ["H", "2i", 0.3164, 0.4396, 0.487], ["H", "2i", 0.3973, 0.6696, 0.3951], ["H", "2i", 0.3946, 0.9044, 0.3059], ["S", "2i", 0.1979, 0.8273, 0.0966], ["S", "2i", 0.2054, 0.7143, 0.7454], ["S", "2i", 0.2559, 0.1286, 0.9913], ["S", "2i", 0.4594, 0.741, 0.8265]], "relaxed_in": "r²SCAN+rVV10", "starting_structure": "a measured one from the Crystallography Open Database"}, "ground_state": {"method": "r²SCAN+rVV10", "program": "our DFT code", "energy_above_hull_meV_per_atom": 327, "magnetic_order": "none"}, "notes_on_the_results": {"notes": ["The remaining notes are on the crystal's structure and ground state.", "In our tests on crystals of molecules, so narrow a gap in r²SCAN+rVV10 was typically 25 to 40% narrower than HSE06's."]}, "run_times": {"this_property": ["Our DFT code, r²SCAN+rVV10 single point with Bader charges (49 atoms, 72 k-points): 44 s on 16 vCPUs (AMD EPYC)."]}}